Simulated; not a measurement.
{"formula": "HfH2", "space_group": "I4/mmm", "property": "dilute substitutional solute", "of": {"solute": "Al"}, "method": {"name": "r²SCAN supercell, relaxed in a fixed cell and corrected for its strain", "program": "dft", "known_error": "In pure non-magnetic metals, plain r²SCAN missed 22 measured heats of solution by 0.13 eV on average and up to 0.5, 32 changes of volume by 0.6 Å³ and up to 3.8, with transition metals' the worst, and 18 bindings with a vacancy by 0.07 eV and up to 0.2, and all three heats at saturation were 0.3 to 0.7 eV too high; no compound was checked."}, "notes": ["One atom of Al took the place of one of Hf or H in a supercell of 81 atoms that repeats every 9.8 Å, and the atoms were relaxed in the fixed cell. Each of two unlike sites was calculated.", "The values leave out spin–orbit coupling."], "caution": "Some of these results are doubtful; see the notes after them.", "values": {"replaces": "Hf", "heat_of_solution_from_its_element_eV": 3.18, "chemical_potential_of_the_replaced_atom_for_that_heat_from_its_element_eV": -0.38, "heat_of_solution_at_saturation_eV": 3.77, "change_of_volume_Å3_per_solute_atom": -3.9}, "structure": {"cell": {"a": 3.465, "c": 4.308}, "sites": [["Hf", "2a", 0, 0, 0], ["H", "4d", 0, 0.5, 0.25]], "relaxed_in": "r²SCAN", "starting_structure": "a measured one from the Crystallography Open Database"}, "ground_state": {"method": "r²SCAN", "program": "dft", "energy_above_hull_meV_per_atom": 0, "magnetic_order": "none"}, "notes_on_the_results": {"notes": ["Its heat of solution on Hf is 3.18 eV, counted from fcc Al (space group Fm-3m). By these energies the host can't form from its gas at 1000 K and 1 bar, so that is in the growth that needs the least of it, with a chemical potential, counted from the element at 0 K, of −0.38 eV for Hf, in equilibrium with solid Hf₂H₃ (structure by analogy). The heat would be 5.55 eV on H. At saturation the heat on Hf is 3.77 eV, with chemical potentials, counted from the elements at 0 K, of −0.58 eV for Al and −0.38 eV for Hf, in equilibrium with solid Hf₆Al₇ from Alexandria and solid Hf₂H₃ (structure by analogy). That heat depends on how stable solid Hf₆Al₇ and solid Hf₂H₃ really are, for which only a predicted structure was used. The higher the heat at saturation, the less dissolves.", "With the Al on Hf, relaxing moves the nearest atoms: 8 H by 0.04 Å inwards. The Al stays on the site, and as nearest neighbours has 8 H at 2.00 Å. By the cell's stress and the host's bulk modulus, each atom of Al would shrink the crystal by 3.9 Å³, or 46% of a mean atom's volume. This state has no moments, and no run started with one on the solute.", "On H the Al would change the volume by +20.4 Å³, ends 1.35 Å off the site, and has 1 H at 1.85 Å.", "No site between the atoms was calculated. Each cell was relaxed again after the Al had been pushed 0.3 Å off its place, so that no symmetry could hold it. That lowered the cell's energy by 2.55 eV for the lone Al on H, and the results above are for that form. A lower form may still have been missed. Zero-point motion and the entropy of vibrations are left out."]}, "run_times": {"this_property": ["Choice of a supercell: 3 s on 16 vCPUs (AMD EPYC).", "r²SCAN single point, 3 runs (3 atoms, 5,184 k-points): 10 to 12 s each on 4 vCPUs (Intel Xeon), summing to 33 s.", "r²SCAN single point, 3 runs (81 atoms, 192 k-points): 63 s to 9.1 min each on 16 vCPUs (Intel Xeon), summing to 13 min.", "r²SCAN relaxation in a fixed cell, 7 runs (81 atoms, 3×3×3 k-mesh): from 24 s to 2.4 min (both of those: 5 steps) on 16 vCPUs, summing to 7.4 min.", "Together these used 5.5 vCPU-hours.", "Its runs, timed or not, include those on the perfect crystal, but not any shared ones behind its elements' energies and its competing phases."]}}